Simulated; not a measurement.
{"formula": "La5GeSi2", "space_group": "I4/mcm", "property": "electron–phonon coupling and superconductivity", "method": {"name": "An attempt at harmonic phonons and their coupling to the electrons by linear response in r²SCAN, without spin–orbit coupling", "program": "dft", "known_error": "In our tests, several metals that have been made had an imaginary phonon in PBEsol, and of the 48 that didn't, three had one in r²SCAN."}, "notes": ["The run wasn't on the structure given, but on the one to which it relaxes again in r²SCAN without moments.", "The remaining notes are on the crystal's structure and ground state.", "r²SCAN can give a metal moments that are too large, or that the real one lacks, and can choose the wrong order."], "structure": {"cell": {"a": 8.045, "c": 14.108}, "sites": [["La", "4c", 0, 0, 0], ["La", "16l", 0.1784, 0.6784, 0.1463], ["Ge", "4a", 0, 0, 0.25], ["Si", "8h", 0.3885, 0.8885, 0]], "relaxed_in": "r²SCAN", "starting_structure": "a calculated one from the Alexandria database"}, "values": {"electron_phonon_coupling_lambda": null, "superconducting_temperature_K": null}, "ground_state": {"method": "r²SCAN", "program": "dft", "energy_above_hull_meV_per_atom": 3, "magnetic_order": "ferromagnetic"}, "notes_on_the_results": {"notes": ["No value is given. The ground state has moments, which a run in PBEsol didn't keep, and this calculation is of the crystal without them.", "In r²SCAN it has an imaginary harmonic phonon, of 5.1i meV at Γ. The crystal may distort, or be held by its atoms' own motion, or the functional may be wrong. In that phonon, La has 100% of the atoms' mean square displacement. That displacement is 95% along c. Of the mean square motion between La and its nearest neighbours (Si, Ge and La), 33% is along the bonds and the rest across them."]}, "run_times": {"this_property": ["r²SCAN single point, 2 runs (16 atoms): 19 s (3×3×3 k-mesh) and 64 s (200 k-points) on 4 vCPUs (Intel Xeon).", "r²SCAN relaxation (16 atoms, 5×5×5 k-mesh, 5 steps): 18 s on 16 vCPUs (Intel Xeon).", "r²SCAN DFPT electron–phonon coupling with its ground state, Boltzmann resistivity and Eliashberg equations, stopped early after an imaginary phonon (16 atoms, 108 k-points, 4-point q-mesh): 7.1 min on 60 vCPUs (Intel Xeon).", "Together these used 7.3 vCPU-hours."]}}